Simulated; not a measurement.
{"film": "PtSi", "face": "PtSi(011)", "precursor": "Pt(CH3)3Cp", "co_reactants": ["SiHCl3", "H2"], "abbreviations": {"CpH": "cyclopentadiene, C5H6", "Cp": "cyclopentadienyl, C5H5"}, "about": "A calculated cycle of thermal atomic layer deposition (ALD), in growth on one face of the film itself, so it says nothing of nucleation on another material. Its values are calculated, and use a measurement only where they say so. The precursor and the process may never have been tried, and volatility wasn't calculated. * marks an adsorbed species, (g) a gas and (s) a solid. Formulas show which atoms are joined, and no multiple bonds.", "caveat": "In rev-vdW-DF2's tests of this slab with Cl, CO and an adatom, a finer k-mesh than the energies' moved an energy of adsorption by up to 0.02 eV (1.4%), and more held layers by 0.11 eV (9.7%), where the percentages are of those energies' mean size.", "series": ["Thermal ALD on PtSi(011) with SiHCl3 and then H2, in which the metal's precursor changes", "Thermal ALD on PtSi(011) from Pt(CH3)3Cp, in which the co-reactant changes", "Thermal ALD from Pt(CH3)3Cp and SiHCl3 and then H2, in which the film or its face changes"], "conditions": "Pt(CH3)3Cp at 10 Pa for 2 s, then SiHCl3 at 100 Pa for 10 s, then H2 at 100 Pa for 10 s, each followed by 5 s in vacuum.", "method": {"slab": "The slab was cut from the crystal at rev-vdW-DF2's lattice (a = 5.657, b = 3.626, c = 5.967 Å), and is 8.2 Å thick, with its lowest 50% of atoms held and Si outermost. In rev-vdW-DF2 it had the lowest surface energy of 37 endings of 9 low-index faces that aren't polar, each in its smallest cell, at chemical potentials midway between those of the film's equilibria with its two neighbouring solids.", "dft": "Plane-wave PAW DFT in our DFT code. Each adsorbed fragment and each step was calculated alone on a slab about 11 to 14 Å wide. Learned potentials proposed poses and paths, and rev-vdW-DF2 gave the structures and the adsorbates' harmonic vibrations. r²SCAN+rVV10, optB88-vdW and RPBE are single points on those. optB88-vdW is close kin to rev-vdW-DF2, so their agreement shows little. RPBE has no dispersion, and can leave a molecule unbound on those structures, which acts as a false barrier to its landing, so its kinetics means little for bulky precursors.", "network": "The steps were listed by rule: the loss of each ligand, the scissions of small fragments, chosen transfers of H and of ligands, and the ways to volatile products. A step outside that list may be faster. A metal complex or silane that any of our cycles doses is taken only in the pose in which it lands, even where a step makes it on the face. Some have a form that is lower by 0.2 to about 2 eV, so such a step can be far too slow. A larger ligand breaks down only by the one or two routes that a rough search with the learned potential PET-MAD found easiest, and takes H in one order. That choice matters: for one Ru precursor, adding other cycles' carbon fragments cut the growth 7 to 600 times, and the precursor's own deposition thousands of times.", "rates": "Harmonic transition-state theory, on the adsorbates' own modes less a saddle's lowest, with those under 50 cm⁻¹ raised to that, and ideal gases with their full entropy. There's no tunnelling, and equivalent paths count once. Diffusion and a molecule's landing in its adsorbed state are assumed to have no barrier. An atom joins or leaves a solid, with no barrier, as a bare adatom. On a flat face a lone one usually lies well above the solid, so the last ligand may leave more easily at a real step or island. A metal atom can also do so with one of the face's O, as at a kink, and in a further run with one halogen. Either can give etching, which may or may not be real. Where DFT's layers of a compound film's own elements, or of Al or Zn, gather into islands, atoms also pass straight between those and the solids, which can speed etching as well as growth, though a step's values are a lone adatom's. Other atoms first have to leave theirs.", "simulation": "Our own mean-field rate equations, with 15 sites a nm² and nothing fitted to measurements, ran from the clean face for up to 100 cycles. Residues can go on building up for thousands, so even a growth that isn't marked as still changing may later fall, or stop. By-products never return, one with a metal, Si or B but no C or H leaves no faster than its vapour pressure in that functional allows (where it isn't also a reactant, and the calculated solids and 100 Pa of O2 can make it up; RPBE's is often many powers of ten above the others', and can give false etching), and the face keeps its structure. In a cycle, residues stay on top and block the face, and a solid that their chemical potentials favour is only noted. The precursor was also run by itself, on the steps that all its cycles on this face share, and once more with its metal's carbides, nitrides, oxides and phosphides free to grow and one atomic layer of the film within reach. Any carbon of its own can also become graphite, with no barrier, in a third such run, and in no other. In those three its own O, and its N except on a nitride, are crowded as its other fragments are. No other solid has a surface of its own, so the model can miss the growth of an oxide that ends a real window. The cycles ended sooner only where they repeated exactly, or were very slow to integrate. Any others are marked as still changing if their deposit varied by over 5% plus 0.005 atoms a nm² in the last 30, unless they swing. A swing's mean can depend on the time steps. The metal and each calculated compound of the film's two elements can grow, with no barrier to nucleation or to mixing, though a bare metal atom reaches a compound only through its pure solid, and one atomic layer of the earlier film can react in each cycle, or in the whole of a reactant's run by itself. Many windows rest on that depth. Pt2Si3 is left out, as it's unstable to PtSi and Si at 300 °C in all four functionals. Si or B that nothing takes up stays adsorbed, so its dose limits itself by assumption. Bare foreign adatoms that are under 1e-20 a site name no solid, unless the face also holds islands of them, or bare carbon chains. A gas whose solids weren't calculated is assumed to have another halide's vapour pressure: PtCl2 takes PtI2's. In rev-vdW-DF2 at 300 °C, 37 pairs of one metal's like chlorides, bromides and iodides, of which at least one was under 100 Pa, differed by a mean 0.8 powers of ten (6% of the free energy of vaporisation), and Mo's and Rh's fluorides by up to 4.", "crowding": "A fragment's binding weakens as in DFT's layers of it, or of one with the same two or more atoms other than H, and steeply beyond the densest, which a small cell can make too sharp for a large ligand. Any other, and NH3, is raised by the layer's spreading pressure times its van der Waals footprint, and if it's volatile by at most its binding. Any attraction in DFT's layers is left out, unless single atoms gather into islands. A gas with a calculated vapour pressure counts as volatile above 1e-4 Pa, a sharp switch that can itself start or stop the growth. Only this cycle's own layers lend their curves, so another cycle on this face may crowd the same fragment differently. A molecule that may lie on top of the layer takes almost no room, so one that evaporates slowly can pile up past a layer. A metal complex's saddle is raised as its reactants are, and any other by the mean of its two sides. There are no hydrogen bonds between unlike species, so NH3 and H2O are hindered too much. In 5678 of our rev-vdW-DF2 calculations of a fragment or a saddle in a layer of another, made after this rule was chosen, the mean rise was 0.52 eV, and 0.80 eV by this rule, whose mean error was 0.50 eV (77% of the rises' mean size). 40% of those layers were of O, CO, Cl or F, and 75% on pure metals. A full layer can jam, since a step's products need their whole size in it, which can give a false lack of growth. Growth can be very sensitive to those sizes: making one residue 7% smaller cut one cycle's a hundredfold, and giving fragments that differ only in H their own sizes, in place of one, moved some onsets by over 200 K, in several functionals alike. The model also assumes that H crowds only H, that bare metal atoms crowd only each other, that a co-reactant's own O, N, halogen, Si, B, Al or Zn species crowd only each other (but for O beside a halide or oxide precursor), and that all the rest crowd each other. In DFT's layers those groups do crowd each other. The assumption stands in for a real layer's defects and for reactions on top of it, so the groups' amounts can add up to more than a real face holds. One further run has a single group. Where a layer was calculated in two cells, and its lone fragment binds more strongly in the wider one than in the narrower, that gain is left out, as is any smaller repulsion."}, "checks_against_measurements": ["This model missed our pass mark against published processes (70% of each outcome right, and temperatures within 50 K, better than guessing their median and 75% in order). So did an earlier version, whose cases guided its changes. It ran at its own doses, on flat faces, and is fitted to no case, but wasn't built blind to any. Growth counted, self-limited or not, at any temperature that the paper tried, unless one foreign solid stayed favoured. The figures are rev-vdW-DF2's. Its new cases are too few for a pass. Of 6 processes that grew the metal, it grew it in 3, but all of those are just old cases with one more dose. In 6 that grew an oxide or a nitride, it grew no metal, but nothing else either. For 7 precursors, its temperatures of decomposition were a mean 219 K from the published ones (42% of the absolute temperature; +162 K with its sign), or 120 K (23%; +40 K) if their carbon can become graphite, against 85 K for guessing their median. Many of the published ones are only upper bounds, and one is disputed. On the old cases, which are no test of the changes, it grew the metal in 19 of the 24 that did (RPBE in 4, and rev-vdW-DF2 in 2 if every adsorbate crowds every other), and wrongly in 3 of the 11 that didn't. It was off by 78 K (16%; +58 K) in 18 lowest reported temperatures of growth, against 47 K for guessing, and by 267 K (50%; +255 K) in 8 of decomposition, or 126 K (24%; +37 K) with graphite, against 86 K. Temperatures outside 50 to 650 °C count as those ends, and without graphite 9 of the 15 precursors didn't decompose below 650 °C. Most of the processes that grew the metal burn the ligands of Ru, Rh or Ir, and none confirms the model's growth from a chloride, or of a silicide or an aluminide.", "Against the tabulated enthalpies of 26 whole reactions of 12 precursors (halides, carbonyls and RuO₄), for each molecule of precursor, the mean absolute error was 1.57 eV (47% of the mean size) in rev-vdW-DF2, 1.59 (47%) in r²SCAN+rVV10, 1.94 (57%) in optB88-vdW and 1.76 (52%) in RPBE. Every one was too far uphill in every method, so the methods' spread doesn't show this error. VASP repeated three of them in all but RPBE, and was a further 0.05 to 0.36 eV uphill (2% to 13% of the error). In rev-vdW-DF2, 93 differences between them of over 0.3 eV (5.1 on average) were 15% off, and 95% had the right sign. So rev-vdW-DF2 missed our pass mark (0.5 eV and 15%). For 3 that burn two precursors' ligands, the mean absolute error was 5.53 eV (8.9% of the mean size) in rev-vdW-DF2, 4.46 (7.1%) in r²SCAN+rVV10, 5.67 (9.1%) in optB88-vdW and 4.88 (7.8%) in RPBE. So rev-vdW-DF2 missed our pass mark (the same).", "Against 15 barriers of small molecules on Ru, Rh, Ir and NiAl, derived from measurements (three are those of functionals that match molecular beams, one of them RPBE), the mean absolute error was 0.41 eV (46% of the mean size) in rev-vdW-DF2, 0.50 (55%) in r²SCAN+rVV10, 0.35 (39%) in optB88-vdW and 0.16 (18%) in RPBE. On average rev-vdW-DF2 put the 7 from the gas 0.56 eV (77%) too low, the 5 splittings on the surface 0.29 eV (31%) too low and the 3 recombinations 0.28 eV (22%) too high. In rev-vdW-DF2, 29 differences between them of over 0.2 eV (0.87 on average) were 58% off, and 86% had the right sign. So rev-vdW-DF2 missed our pass mark (0.2 eV and 25%, with differences under 50% off and 85% right in sign). RPBE met it. Trends between faces are barely tested. No measured case had a halogen, a precursor or a large ligand, or was on Mo or a silicide.", "Against 9 binding energies of H, O and small molecules on Ru, Rh and Ir, derived from measurements, the mean absolute error was 0.33 eV (29% of the mean size) in rev-vdW-DF2, 0.49 (43%) in r²SCAN+rVV10, 0.33 (29%) in optB88-vdW and 0.29 (25%) in RPBE. In rev-vdW-DF2, all of them were too strong. RPBE's error is mostly that of NH₃ and two alkanes, which it binds too weakly or not at all. In rev-vdW-DF2, 7 differences between them of over 0.2 eV (0.61 on average) were 25% off, and 100% had the right sign. So rev-vdW-DF2 missed our pass mark (0.2 eV and 25%, with differences under 50% off and 85% right in sign). Trends between faces are barely tested. No measured case had a halogen, a precursor or a large ligand, or was on Mo or a compound."], "this_network": {"fragments": 88, "steps": {"with a saddle": 118, "with no saddle on their lowest proposed path": 5, "with an estimated top": 6, "dropped, since a fragment of theirs falls apart by itself": 1}, "layers": 14}, "how_steps_are_given": "Each functional's list is the reaction energy and the barrier (electronic, in eV), and log10 of the rate constant per second at 200, 300 and 400 °C. All are for the bare face, and count from reactants that lie apart, so crowding changes them. A rate is the constant times each reactant's coverage, and a landing's is for one site at its dose's pressure. The bonds and the prefactor are rev-vdW-DF2's, and the prefactor goes with the electronic barrier at 300 °C. The lists of fastest steps rank only scissions, chosen transfers and desorption, and not additions or most other reverse steps, which may be faster.", "cycle": {"simulation": "rev-vdW-DF2's at 400 °C", "outcome": "self-limited growth, off the film's composition", "its last cycle's balance for each Pt atom, to two figures, without traces but with side reactions, which an endless supply of gas can make huge": "Pt(CH3)3Cp(g) + 0.1 SiHCl3(g) + 0.85 H2(g) → 0.03 Pt2Si(s) + 0.071 Pt3Si(s) + 0.73 Pt(s) + CpH(g) + 0.61 C2H4(g) + 1.8 CH4(g) + 0.3 HCl(g)", "route": "One closed route along that cycle's net flows, for one unit of Pt. Others run beside it, so its net reaction needn't be the balance. On balance this route takes up no SiHCl3.", "net": {"reaction": "Pt(CH3)3Cp(g) + 2 H2(g) → Pt(s) + CpH(g) + 3 CH4(g)", "electronic energy, and free energy at 200, 300 and 400 °C with each gas at 1 bar, in eV": {"rev-vdW-DF2": [-3.34, -3.72, -3.85, -3.96], "r²SCAN+rVV10": [-3.51, -3.89, -4.01, -4.12], "optB88-vdW": [-3.33, -3.71, -3.83, -3.94], "RPBE": [-3.58, -3.97, -4.09, -4.2]}, "agreement": "The functionals agree on the sign at 300 °C, where they differ by up to 0.26 eV, or 7% of its mean size.", "by_other_methods": {"about": "Enthalpy at 298 K, partly from measurement. The gases and the solid's free atoms are in each method, in Gaussians, with rev-vdW-DF2's vibrations. The atoms condense by their elements' measured enthalpies of sublimation (CRC Handbook, 2000), and a compound forms from its elements in rev-vdW-DF2. It has no spin–orbit coupling, whose lowering of a heavy atom would put deposition further downhill. No rate or simulation uses it. Against the tabulated enthalpies of 12 reductions of gaseous halides and oxides by H₂, the mean absolute error was 0.46 eV (20% of the mean size) in ωB97M-V, 0.55 (23%) in ωB97M(2) and 0.35 (15%) in CCSD(T). So ωB97M-V missed our pass mark (0.5 eV and 15%). On the 26 reactions by which the slabs' methods were checked, the mean absolute error was 0.72 eV (21% of the mean size) in ωB97M-V, 0.85 (25%) in ωB97M(2) and 0.32 (9.4%) in CCSD(T). On the 3 that burn ligands, the mean absolute error was 1.68 eV (2.7% of the mean size) in ωB97M-V, 1.68 (2.7%) in ωB97M(2) and 0.32 (2.1%) in CCSD(T) (on the 1 that gave a value). No scored case had Rh or Ir.", "enthalpy_at_25_°C_eV": {"CCSD(T)": -3.32, "ωB97M-V": -3.78, "ωB97M(2)": -3.21}}}, "doses": [{"dose": "Pt(CH3)3Cp", "sum": "Pt(CH3)3Cp(g) → Pt(s) + cyclo[CCCHCHCH]* + 1/2 H2(g) + CH4(g) + 2 CH3*", "steps": [{"step": "Pt(CH3)3Cp(g) → Pt(CH3)3(Cp)*", "rev-vdW-DF2": [-0.83, 0.0, 3.7, 3.6, 3.6], "r²SCAN+rVV10": [-1.06, 0.0, 3.7, 3.6, 3.6], "optB88-vdW": [-0.91, 0.0, 3.7, 3.6, 3.6], "RPBE": [0.12, 0.12, -3.1, -2.6, -2.3]}, {"step": "Pt(CH3)3(Cp)* → Pt(CH3)2(Cp)* + CH3*", "rev-vdW-DF2": [-2.98, 0.38, 8.5, 9.2, 9.6], "r²SCAN+rVV10": [-3.38, 0.42, 8.1, 8.8, 9.3], "optB88-vdW": [-2.93, 0.36, 8.8, 9.4, 9.8], "RPBE": [-2.26, 0.52, 7.0, 7.9, 8.6], "bonds_at_the_saddle": "Pt–C 2.32 Å", "log10_prefactor": 12.5}, {"step": "Pt(CH3)2(Cp)* → Pt(CH3)2* + (Cp)*", "rev-vdW-DF2": [-0.56, 0.25, 10.6, 11.0, 11.3], "r²SCAN+rVV10": [-0.66, 0.24, 10.7, 11.1, 11.4], "optB88-vdW": [-0.49, 0.28, 10.3, 10.7, 11.1], "RPBE": [-1.01, 0.26, 10.4, 10.9, 11.2], "bonds_at_the_saddle": "Pt–C 2.69 Å", "log10_prefactor": 13.2}, {"step": "Pt(CH3)2* → Pt(CH3)* + CH3*", "rev-vdW-DF2": [-0.85, 0.0, 12.8, 12.8, 12.8], "r²SCAN+rVV10": [-0.98, 0.0, 13.0, 13.1, 13.1], "optB88-vdW": [-0.86, 0.0, 13.0, 13.1, 13.0], "RPBE": [-0.94, 0.0, 13.0, 13.0, 13.0], "bonds_at_the_saddle": "Pt–C 3.02 Å", "log10_prefactor": 12.8}, {"step": "Pt(Cp)* → Pt(cyclo[CCHCHCHCH])* + H*", "rev-vdW-DF2": [-0.23, 0.84, 5.8, 7.2, 8.2], "r²SCAN+rVV10": [-0.39, 0.82, 6.0, 7.4, 8.3], "optB88-vdW": [-0.26, 0.87, 5.6, 7.0, 8.0], "RPBE": [-0.18, 0.82, 6.0, 7.4, 8.3], "bonds_at_the_saddle": "C–H 1.58 Å", "log10_prefactor": 14.6}, {"step": "Pt(cyclo[CCHCHCHCH])* → Pt* + cyclo[CCHCHCHCH]*", "rev-vdW-DF2": [0.57, 0.87, 3.8, 5.5, 6.6], "r²SCAN+rVV10": [0.65, 0.94, 3.1, 4.9, 6.1], "optB88-vdW": [0.48, 0.76, 5.0, 6.4, 7.4], "RPBE": [0.31, 0.57, 7.1, 8.1, 8.9], "bonds_at_the_saddle": "Pt–C 2.79 Å", "log10_prefactor": 13.1}, {"step": "cyclo[CCHCHCHCH]* → cyclo[CCCHCHCH]* + H*", "rev-vdW-DF2": [0.07, 1.33, 0.5, 2.7, 4.2], "r²SCAN+rVV10": [-0.05, 1.39, -0.2, 2.1, 3.8], "optB88-vdW": [0.07, 1.39, -0.2, 2.1, 3.8], "RPBE": [-0.06, 1.26, 1.1, 3.2, 4.7], "bonds_at_the_saddle": "C–H 1.62 Å", "log10_prefactor": 14.3}, {"step": "Pt(CH3)* + H* → Pt* + CH4*", "note": "Its top is the highest of several saddles.", "rev-vdW-DF2": [0.54, 0.85, 4.6, 6.2, 7.3], "r²SCAN+rVV10": [0.78, 0.94, 3.7, 5.4, 6.7], "optB88-vdW": [0.5, 0.91, 3.9, 5.6, 6.8], "RPBE": [0.73, 0.9, 4.1, 5.8, 7.0], "bonds_at_the_saddle": "Pt–C 2.18 Å, C–H 1.55 Å", "log10_prefactor": 13.7}, {"step": "Pt* + (Cp)* → Pt(Cp)*", "rev-vdW-DF2": [-0.43, 0.34, 10.1, 10.7, 11.2], "r²SCAN+rVV10": [-0.45, 0.41, 9.3, 10.1, 10.6], "optB88-vdW": [-0.4, 0.17, 11.8, 12.2, 12.4], "RPBE": [-0.38, 0.0, 13.0, 13.1, 13.1], "bonds_at_the_saddle": "Pt–C 3.23 Å", "log10_prefactor": 13.7}, {"step": "CH4* → CH4(g)", "rev-vdW-DF2": [0.14, 0.14, 11.6, 11.6, 11.6], "r²SCAN+rVV10": [0.15, 0.15, 11.4, 11.5, 11.5], "optB88-vdW": [0.19, 0.19, 11.1, 11.2, 11.3], "RPBE": [-0.07, 0.0, 13.0, 13.1, 13.1], "log10_prefactor": 12.9}, {"step": "2 H* → H2*", "times": "1/2", "rev-vdW-DF2": [1.23, 1.66, -3.5, -0.6, 1.4], "r²SCAN+rVV10": [1.59, 1.9, -6.1, -2.7, -0.3], "optB88-vdW": [1.2, 1.7, -4.0, -1.0, 1.1], "RPBE": [1.2, 1.7, -3.9, -0.9, 1.2], "bonds_at_the_saddle": "H–H 0.98 Å", "log10_prefactor": 14.0}, {"step": "H2* → H2(g)", "times": "1/2", "rev-vdW-DF2": [0.05, 0.05, 11.8, 11.7, 11.6], "r²SCAN+rVV10": [0.05, 0.05, 11.8, 11.8, 11.7], "optB88-vdW": [0.07, 0.07, 11.6, 11.5, 11.5], "RPBE": [-0.01, 0.0, 12.4, 12.3, 12.1], "log10_prefactor": 12.2}, {"step": "Pt* → Pt(s)", "reaction_energy_eV": {"rev-vdW-DF2": -0.51, "r²SCAN+rVV10": -0.51, "optB88-vdW": -0.49, "RPBE": -0.42}}]}, {"dose": "H2", "sum": "cyclo[CCCHCHCH]* + 5/2 H2(g) + 2 CH3* → CpH(g) + 2 CH4(g)", "steps": [{"step": "H2(g) → H2*", "times": "5/2", "rev-vdW-DF2": [-0.05, 0.0, 5.8, 5.7, 5.7], "r²SCAN+rVV10": [-0.05, 0.0, 5.8, 5.7, 5.7], "optB88-vdW": [-0.07, 0.0, 5.8, 5.7, 5.7], "RPBE": [0.01, 0.01, 5.8, 5.7, 5.7]}, {"step": "H2* → 2 H*", "times": "5/2", "rev-vdW-DF2": [-1.23, 0.43, 6.1, 6.7, 7.1], "r²SCAN+rVV10": [-1.59, 0.31, 7.4, 7.8, 8.0], "optB88-vdW": [-1.2, 0.5, 5.3, 6.1, 6.6], "RPBE": [-1.2, 0.5, 5.4, 6.1, 6.6], "bonds_at_the_saddle": "H–H 0.98 Å", "log10_prefactor": 10.5}, {"step": "cyclo[CCCHCHCH]* + H* → cyclo[CCHCHCHCH]*", "rev-vdW-DF2": [-0.07, 1.25, 0.1, 2.4, 3.9], "r²SCAN+rVV10": [0.05, 1.44, -1.9, 0.7, 2.5], "optB88-vdW": [-0.07, 1.31, -0.6, 1.8, 3.5], "RPBE": [0.06, 1.32, -0.6, 1.8, 3.4], "bonds_at_the_saddle": "C–H 1.62 Å", "log10_prefactor": 13.4}, {"step": "Pt(Cp)* → Pt* + (Cp)*", "rev-vdW-DF2": [0.43, 0.76, 5.7, 7.1, 8.2], "r²SCAN+rVV10": [0.45, 0.86, 4.6, 6.3, 7.4], "optB88-vdW": [0.4, 0.57, 7.7, 8.8, 9.6], "RPBE": [0.38, 0.38, 9.2, 10.0, 10.5], "bonds_at_the_saddle": "Pt–C 3.23 Å", "log10_prefactor": 13.9}, {"step": "(Cp)* + H* → CpH*", "rev-vdW-DF2": [-0.33, 1.12, 1.6, 3.6, 5.1], "r²SCAN+rVV10": [-0.27, 1.29, -0.2, 2.1, 3.8], "optB88-vdW": [-0.38, 1.12, 1.6, 3.7, 5.1], "RPBE": [-0.28, 1.11, 1.8, 3.8, 5.2], "bonds_at_the_saddle": "C–H 1.36 Å", "log10_prefactor": 13.5}, {"step": "CpH* → CpH(g)", "rev-vdW-DF2": [2.18, 2.18, -4.1, -0.2, 2.5], "r²SCAN+rVV10": [2.59, 2.59, -8.4, -3.8, -0.5], "optB88-vdW": [2.17, 2.17, -4.0, -0.1, 2.5], "RPBE": [1.18, 1.18, 6.6, 8.6, 10.0], "log10_prefactor": 19.0}, {"step": "Pt* + cyclo[CCHCHCHCH]* → Pt(cyclo[CCHCHCHCH])*", "rev-vdW-DF2": [-0.57, 0.3, 9.3, 9.8, 10.2], "r²SCAN+rVV10": [-0.65, 0.29, 9.4, 9.9, 10.3], "optB88-vdW": [-0.48, 0.28, 9.6, 10.1, 10.4], "RPBE": [-0.31, 0.26, 9.8, 10.2, 10.5], "bonds_at_the_saddle": "Pt–C 2.79 Å", "log10_prefactor": 12.5}, {"step": "Pt(cyclo[CCHCHCHCH])* + H* → Pt(Cp)*", "rev-vdW-DF2": [0.23, 1.07, 2.2, 4.2, 5.5], "r²SCAN+rVV10": [0.39, 1.21, 0.7, 2.9, 4.5], "optB88-vdW": [0.26, 1.12, 1.7, 3.7, 5.1], "RPBE": [0.18, 1.0, 2.9, 4.7, 6.0], "bonds_at_the_saddle": "C–H 1.58 Å", "log10_prefactor": 13.6}, {"step": "Pt* + CH3* → Pt(CH3)*", "times": "2", "rev-vdW-DF2": [0.53, 0.89, 3.2, 4.8, 6.0], "r²SCAN+rVV10": [0.62, 0.94, 2.7, 4.4, 5.6], "optB88-vdW": [0.53, 0.85, 3.6, 5.2, 6.3], "RPBE": [0.22, 0.68, 5.5, 6.7, 7.6], "bonds_at_the_saddle": "Pt–C 2.85 Å", "log10_prefactor": 12.7}, {"step": "Pt(CH3)* + H* → Pt* + CH4*", "times": "2", "values": "as above"}, {"step": "CH4* → CH4(g)", "times": "2", "values": "as above"}]}]}, "competing_reactions": {"fastest_steps_of_each_reactant_and_ligand": {"Pt(CH3)3(Cp)*": [{"step": "Pt(CH3)3(Cp)* → Pt(CH3)3Cp(g)", "rev-vdW-DF2": [0.83, 0.83, 9.7, 11.0, 11.9], "r²SCAN+rVV10": [1.06, 1.06, 7.2, 9.0, 10.2], "optB88-vdW": [0.91, 0.91, 8.8, 10.3, 11.3], "RPBE": [-0.12, 0.0, 13.0, 13.1, 13.1], "log10_prefactor": 18.3}, {"step": "Pt(CH3)3(Cp)* → Pt(CH3)2(Cp)* + CH3*", "values": "as above"}, {"step": "Pt(CH3)3(Cp)* → Pt(cyclo[CCHCHCHCH])(CH3)3* + H*", "rev-vdW-DF2": [-1.56, 0.64, 6.9, 7.9, 8.5], "r²SCAN+rVV10": [-1.93, 0.65, 6.9, 7.8, 8.5], "optB88-vdW": [-1.61, 0.68, 6.5, 7.5, 8.2], "RPBE": [-0.95, 0.96, 3.6, 5.1, 6.1], "bonds_at_the_saddle": "C–H 1.52 Å", "log10_prefactor": 13.5}], "SiHCl3*": [{"step": "SiHCl3* → SiHCl3(g)", "rev-vdW-DF2": [0.37, 0.37, 12.6, 13.0, 13.1], "r²SCAN+rVV10": [0.42, 0.42, 12.1, 12.6, 13.0], "optB88-vdW": [0.49, 0.49, 11.3, 12.0, 12.5], "RPBE": [-0.23, 0.0, 13.0, 13.1, 13.1], "log10_prefactor": 16.3}, {"step": "SiHCl3* → SiCl3* + H*", "rev-vdW-DF2": [-1.34, 0.31, 9.5, 9.9, 10.2], "r²SCAN+rVV10": [-1.62, 0.29, 9.6, 10.0, 10.3], "optB88-vdW": [-1.28, 0.38, 8.7, 9.2, 9.7], "RPBE": [-1.25, 0.34, 9.1, 9.6, 10.0], "bonds_at_the_saddle": "Si–H 1.63 Å", "log10_prefactor": 12.6}, {"step": "SiHCl3* → SiHCl2* + Cl*", "rev-vdW-DF2": [0.47, 7.3, 8.2, 8.8], "r²SCAN+rVV10": [-1.63, 0.49, 7.1, 8.0, 8.7], "optB88-vdW": [-1.32, 0.49, 7.1, 8.1, 8.7], "RPBE": [-1.29, 0.69, 5.0, 6.3, 7.2], "bonds_at_the_saddle": "Si–Cl 2.13 Å", "log10_prefactor": 12.4}], "H2*": [{"step": "H2* → H2(g)", "values": "as above"}, {"step": "H2* → 2 H*", "values": "as above"}], "CH3*": [{"step": "CH3* → CH2* + H*", "rev-vdW-DF2": [0.87, 1.88, -6.5, -3.2, -0.9], "r²SCAN+rVV10": [0.83, 2.0, -7.8, -4.3, -1.8], "optB88-vdW": [0.9, 1.95, -7.2, -3.8, -1.4], "RPBE": [1.0, 2.07, -8.6, -4.9, -2.3], "bonds_at_the_saddle": "C–H 1.79 Å", "log10_prefactor": 13.3}, {"step": "CH3* → CH3(g)", "rev-vdW-DF2": [3.03, 3.03, -14.7, -9.3, -5.6], "r²SCAN+rVV10": [3.08, 3.08, -15.2, -9.8, -6.0], "optB88-vdW": [2.99, 2.99, -14.3, -9.0, -5.3], "RPBE": [2.65, 2.65, -10.7, -6.0, -2.8], "log10_prefactor": 17.3}], "(Cp)*": [{"step": "(Cp)* → cyclo[CCHCHCHCH]* + H*", "note": "Its lowest proposed path had no saddle. Any further barrier is the height of a pose on that path over the lowest one.", "rev-vdW-DF2": [-0.09, 0.4, 2.7, 4.4], "r²SCAN+rVV10": [-0.19, 1.47, -0.6, 1.9, 3.7], "optB88-vdW": [-0.17, 1.36, 0.5, 2.8, 4.5], "RPBE": [-0.25, 1.22, 2.0, 4.1, 5.5], "log10_prefactor": 14.8}, {"step": "(Cp)* → CHCHCHCHCH*", "rev-vdW-DF2": [0.3, 1.79, -4.5, -1.2, 1.1], "r²SCAN+rVV10": [0.24, 1.89, -5.5, -2.1, 0.4], "optB88-vdW": [0.15, 1.66, -3.1, -0.1, 2.0], "RPBE": [0.26, 1.69, -3.4, -0.3, 1.8], "bonds_at_the_saddle": "C–C 2.33 Å", "log10_prefactor": 14.5}]}, "the_precursor_alone": {"about": "One dose and purge of the precursor on the clean face at 400 °C, in rev-vdW-DF2's simulation.", "gases_given_off_less_taken_up_per_nm2": {"H2(g)": 1.2, "Pt(CH3)3Cp(g)": -1.1, "C2H4(g)": 0.39, "CpH(g)": 0.13}, "left_on_each_nm2": {"CH3*": 2.6, "cyclo[CCCHCHCH]*": 1.0, "H*": 0.15}, "one_of_its_routes": "5 PtSi(s) + Pt(CH3)3Cp(g) → Pt6Si5(s) + cyclo[CCCHCHCH]* + H2(g) + 3 CH3*", "steps": [{"step": "Pt(CH3)3Cp(g) → Pt(CH3)3(Cp)*", "values": "as above"}, {"step": "Pt(CH3)3(Cp)* → Pt(CH3)2(Cp)* + CH3*", "values": "as above"}, {"step": "Pt(CH3)2(Cp)* → Pt(CH3)2* + (Cp)*", "values": "as above"}, {"step": "(Cp)* → cyclo[CCHCHCHCH]* + H*", "values": "as above"}, {"step": "cyclo[CCHCHCHCH]* → cyclo[CCCHCHCH]* + H*", "values": "as above"}, {"step": "Pt(CH3)2* → Pt(CH3)* + CH3*", "values": "as above"}, {"step": "Pt(CH3)* → Pt* + CH3*", "rev-vdW-DF2": [-0.53, 0.36, 8.0, 8.7, 9.1], "r²SCAN+rVV10": [-0.62, 0.33, 8.4, 9.0, 9.4], "optB88-vdW": [-0.53, 0.32, 8.4, 9.0, 9.4], "RPBE": [-0.22, 0.46, 7.0, 7.8, 8.4], "bonds_at_the_saddle": "Pt–C 2.85 Å", "log10_prefactor": 11.8}, {"step": "2 H* → H2*", "values": "as above"}, {"step": "H2* → H2(g)", "values": "as above"}, {"step": "Pt* → Pt(s)", "values": "as above"}, {"step": "6 PtSi(s) → Pt6Si5(s) + Si*", "reaction_energy_eV": {"rev-vdW-DF2": 0.8, "r²SCAN+rVV10": 0.7, "optB88-vdW": 0.73, "RPBE": 0.7}}, {"step": "Pt(s) + Si* → PtSi(s)", "reaction_energy_eV": {"rev-vdW-DF2": -1.54, "r²SCAN+rVV10": -1.6, "optB88-vdW": -1.52, "RPBE": -1.53}}]}, "by_thermodynamics": {"about": "Each reactant's most favourable overall reaction by itself or with the film, whatever its rate, among the calculated solids and this network's gases, by rev-vdW-DF2's free energy at 300 °C.", "Pt(CH3)3Cp": {"reaction": "PtSi(s) + Pt(CH3)3Cp(g) → Pt2Si(s) + 9/2 C(s) + 7/2 CH4(g)", "electronic energy, and free energy at 200, 300 and 400 °C with each gas at 1 bar, in eV": {"rev-vdW-DF2": [-5.64, -6.93, -7.18, -7.41], "r²SCAN+rVV10": [-5.93, -7.22, -7.47, -7.7], "optB88-vdW": [-5.72, -7.01, -7.25, -7.49], "RPBE": [-5.15, -6.45, -6.69, -6.92]}, "agreement": "The functionals agree on the sign at 300 °C, where they differ by up to 0.78 eV, or 11% of its mean size."}, "SiHCl3": {"reaction": "SiHCl3(g) → 1/4 Si(s) + 3/4 SiCl4(g) + 1/2 H2(g)", "electronic energy, and free energy at 200, 300 and 400 °C with each gas at 1 bar, in eV": {"rev-vdW-DF2": [-0.01, -0.08, -0.09, -0.1], "r²SCAN+rVV10": [0.0, -0.07, -0.08, -0.09], "optB88-vdW": [0.0, -0.06, -0.07, -0.09], "RPBE": [0.08, 0.01, 0.0, -0.01]}, "agreement": "The functionals disagree on the sign at 300 °C, where they differ by up to 0.09 eV."}, "H2": "none"}, "decomposition_in_the_gas": {"method": "Single points in Gaussian bases in our DFT code, on PBE0-D3(BJ) structures, for the single steps that a search with the learned potential OrbMol-v2 found likeliest. Saddles have transition-state theory's rates, and bonds that break without one a ceiling, from rejoining at every collision. The rates are for 10 Pa of the vapour in 100 Pa of N2, and are forward ones alone, so less is lost where the products rejoin. Surfaces, chains and routes of several steps aren't counted, and can be far faster. Against 5 measured rates of silanes' and aluminium alkyls' eliminations at high pressure, the rates were off by a mean factor of 18.1 in ωB97M-V, 19.8 in PBE0-D3(BJ) and 86.0 in r²SCAN-D4. As free-energy barriers, in ωB97M-V, 8 differences between them of over 0.2 eV (0.68 on average) were 29% off, and 100% had the right sign. So ωB97M-V missed our pass mark (tenfold, with differences under 50% off and 85% right in sign). No transition metal's rate was checked, nor the slowing at low pressure. These rates aren't in the simulation.", "Pt(CH3)3Cp": {"fastest_at_400_°C": "Pt(CH3)3Cp → Pt(CH3)2Cp + CH3", "doubts": ["The total lacks Pt(CH3)3Cp → Pt(cyclo[CCHCHCHCH])(CH3)2 + CH4, which has no rate but may be faster."], "log10 of a ceiling on the calculated channels' forward rate per second at 200, 300 and 400 °C": {"ωB97M-V": [-4.9, -0.8, 2.1], "PBE0-D3(BJ)": [-4.5, -0.5, 2.4], "r²SCAN-D4": [-3.4, 0.5, 3.2], "ωB97M(2)": [-6.5, -2.1, 1.0], "CCSD(T)": [-6.0, -1.7, 1.3]}}, "SiHCl3": {"fastest_at_400_°C": "SiHCl3 → SiCl2 + HCl", "log10 of the calculated channels' forward rate per second at 200, 300 and 400 °C": {"ωB97M-V": [-18.0, -12.5, -8.6], "PBE0-D3(BJ)": [-16.2, -11.0, -7.4], "r²SCAN-D4": [-15.6, -10.5, -7.0], "ωB97M(2)": [-18.8, -13.1, -9.2], "CCSD(T)": [-18.4, -12.8, -8.9]}}, "H2": {"fastest_at_400_°C": "H2 → 2 H", "log10 of a ceiling on the calculated channels' forward rate per second at 200, 300 and 400 °C": {"ωB97M-V": [-39.8, -31.6, -25.8], "PBE0-D3(BJ)": [-38.0, -30.1, -24.5], "r²SCAN-D4": [-39.4, -31.3, -25.6], "ωB97M(2)": [-39.8, -31.6, -25.8], "CCSD(T)": [-40.2, -31.9, -26.1]}}}}, "simulated_growth": {"about": "Simulated every 25 °C. Growth is the metal's atoms a nm² in the last cycle, and counts from 0.15. It's unlimited, as in chemical vapour deposition, if it's over 30 or if a dose of the precursor by itself still deposits over a quarter as much after 200 to 1,900 s of it, on the shared steps, which lack any traps or routes that this cycle's add. That deposit may then still be changing, by tenfold or more. What one reactant deposits otherwise is named at about that share, and etching is a net loss of the metal. Such rates assume an endless supply of gas. Self-limited growth needn't be saturated, since the cycle may clear the residues that stop a reactant by itself. A window is where growth is self-limited, the metal's share of the deposit is within 9 at.% of the film's, the precursor doesn't go on depositing with its residues, and no foreign solid is named. One is named only if it's favoured at the end of every dose (in unlimited growth, of the precursor's), among the elements and the incomplete set of compounds, nearly all binary, that were calculated. The face also has to hold over one atom a nm² of each of its foreign elements, even if only in whole ligands, so a solid may be favoured within a window too. Of several, the one that gains most for each of its atoms is named, though another may be more stable. All four functionals put every checked deposition from a halide, a carbonyl or RuO4 too far uphill, by about half of its enthalpy's mean size, so a lack of growth, or etching, may be false even where they agree.", "doubt": "The precursor's carbon has no sink in the model's main runs, so any that stays shuts the face, and limits the growth by assumption. A lack of deposition by the precursor alone, or a window's upper end, is therefore no sign that it's stable. In the other limit, if its carbon can also become graphite with no barrier, which may be too easy, the precursor alone first goes on depositing at 650 °C in rev-vdW-DF2. Only bare C atoms and chains become graphite, so any other fragments can jam the face, and delay that by over 100 K. At 350 °C in rev-vdW-DF2, where no growth is given, Pt starts to deposit within 200 more cycles, though perhaps not as the pure film. A functional was run so long at one temperature at most, so growth may start late at others too. Near or below the simulated amounts of Pt*, DFT's layers rebuild the face or react, so their saturation is unsure, and a real face may go on reacting.", "rev-vdW-DF2": {"outcomes": {"50 to 175 °C": "no growth of PtSi", "200 to 350 °C": "no growth of PtSi, with solid C favoured", "375 to 650 °C": "self-limited growth, off the film's composition"}, "°C": [100, 150, 200, 250, 300, 350, 400], "Pt in a cycle": [0, 0, 0, 0, 0, 0.042, 1.2], "Si in a cycle": [0, 0, 0, 0, 0, 0.021, 0.12], "Pt from the precursor alone, with no sink for its carbon": [0, 0, 0, 0, 0, 0.016, 0.0087], "Pt from the precursor alone, if its residues can form solids, and its carbon graphite, with no barrier": [0, 0, 0, 0, 0, 0.016, 0.0087], "still_changing_in_the_last_cycle": "350 °C", "C left in broken ligands by its first dose": [0.9, 2.4, 4.0, 4.4, 4.6, 4.6, 5.0], "at_350_°C_where_the_cycles_give_no_growth": {"left_on_each_nm2": {"Cl*": 5.0, "CH3*": 4.6, "Pt*": 0.89, "H*": 0.46}, "Pt in a cycle, as the mean of the last 20 of 200 more": 0.67, "most_limiting_step": "None was confirmed. Making Cl* + H* → HCl* ten times faster both ways raises the growth a few cycles later from 0.042 to 0.22, the most of 27 tried that pile up no residue, but that gain fades. Over the last 20 of 200 more cycles the mean growth is 0.087 with that haste, and 0.67 without. No other step was followed so long."}}, "r²SCAN+rVV10": {"outcomes": {"50 to 225 °C": "no growth of PtSi", "250 to 375 °C": "no growth of PtSi, with solid C favoured", "400 °C": "self-limited growth, off the film's composition, with solid C favoured", "425 to 450 °C": "self-limited growth, off the film's composition", "475 to 625 °C": "self-limited growth, off the film's composition, with solid C favoured", "650 °C": "self-limited growth, off the film's composition"}, "°C": [100, 150, 200, 250, 300, 350, 400], "Pt in a cycle": [0, 0, 0, 0, 0, 0.012, 0.72], "Si in a cycle": [0, 0, 0, 0, 0, 0, 0.011], "Pt from the precursor alone, with no sink for its carbon": [0, 0, 0, 0, 0, 0.013, 0.022], "Pt from the precursor alone, if its residues can form solids, and its carbon graphite, with no barrier": [0, 0, 0, 0, 0, 0.013, 0.022], "still_changing_in_the_last_cycle": "400 °C", "C left in broken ligands by its first dose": [2.5, 4.2, 5.8, 5.3, 5.0, 5.1, 5.2], "at_375_°C_where_the_cycles_give_no_growth": {"left_on_each_nm2": {"Cl*": 5.1, "CH3*": 5.0, "H*": 3.0}, "most_limiting_step": "2 H* → H2*, in the dose and purge of Pt(CH3)3Cp. Its barrier on the bare face is 1.90 eV. Made ten times faster both ways, it raises the growth a few cycles later from 0.042 to 0.13, the most of 21 tried that pile up no residue. Over the last 20 of 200 more cycles the mean growth is 0.36 with that haste, and 0.014 without."}}, "optB88-vdW": {"outcomes": {"50 to 200 °C": "no growth of PtSi", "225 to 350 °C": "no growth of PtSi, with solid C favoured", "375 °C": "self-limited growth, off the film's composition, with solid C favoured", "400 to 650 °C": "self-limited growth, off the film's composition"}, "°C": [100, 150, 200, 250, 300, 350, 400], "Pt in a cycle": [0, 0, 0, 0, 0, 0.053, 1.3], "Si in a cycle": [0, 0, 0, 0, 0, 0.012, 0.066], "Pt from the precursor alone, with no sink for its carbon": [0, 0, 0, 0, 0, 0.021, 0.0077], "Pt from the precursor alone, if its residues can form solids, and its carbon graphite, with no barrier": [0, 0, 0, 0, 0, 0.021, 0.0077], "still_changing_in_the_last_cycle": "350 to 375 °C", "C left in broken ligands by its first dose": [2.2, 3.8, 4.7, 4.9, 4.9, 5.0, 5.5], "at_350_°C_where_the_cycles_give_no_growth": {"left_on_each_nm2": {"Cl*": 5.0, "CH3*": 4.9, "H*": 0.88}, "most_limiting_step": "Cl* + H* → HCl*, in the dose and purge of H2. Its barrier on the bare face is 2.12 eV. Made ten times faster both ways, it raises the growth a few cycles later from 0.028 to 0.057, the most of 18 tried that pile up no residue. Over the last 20 of 200 more cycles the mean growth is 0.056 with that haste, and 0.028 without."}}, "RPBE": {"outcomes": {"50 to 650 °C": "no growth of PtSi"}, "°C": [100, 150, 200, 250, 300, 350, 400], "Pt in a cycle": [0, 0, 0, 0, 0, 0, 0], "Si in a cycle": [0, 0, 0, 0, 0, 0, 0], "Pt from the precursor alone, with no sink for its carbon": [0, 0, 0, 0, 0, 0, 0], "Pt from the precursor alone, if its residues can form solids, and its carbon graphite, with no barrier": [0, 0, 0, 0, 0, 0, 0], "C left in broken ligands by its first dose": [0, 0, 0, 0, 0, 0, 0], "at_400_°C_where_the_cycles_give_no_growth": {"left_on_each_nm2": {"Cl*": 1.7, "Si*": 0.26, "H*": 0.1}, "most_limiting_step": "Pt(CH3)3(Cp)* → Pt(CH3)2(Cp)* + CH3*, in the dose and purge of Pt(CH3)3Cp. Its barrier on the bare face is 0.52 eV. Made ten times faster both ways, it raises the growth a few cycles later from 6.3e-06 to 4.2e-05, the most of 20 tried that pile up no residue. Over the last 20 of 200 more cycles the mean growth is 4.2e-05 with that haste, and 6.3e-06 without."}}, "rev-vdW-DF2, if every adsorbate crowds every other": {"50 to 225 °C": "no growth of PtSi", "250 to 350 °C": "no growth of PtSi, with solid C favoured", "375 to 425 °C": "no growth of PtSi", "450 to 475 °C": "self-limited growth", "500 to 650 °C": "self-limited growth, off the film's composition"}, "rev-vdW-DF2, if a metal atom can join or leave the film with one halogen, as at a kink": {"50 to 175 °C": "no growth of PtSi", "200 to 350 °C": "no growth of PtSi, with solid C favoured", "375 to 650 °C": "self-limited growth, off the film's composition"}}, "one_simulated_cycle": {"about": "Cycle 100 of rev-vdW-DF2's simulation at 400 °C, on each nm². Only the largest amounts are given.", "doses": [{"dose": "Pt(CH3)3Cp", "gases_given_off_less_taken_up": {"Pt(CH3)3Cp(g)": -1.2, "H2(g)": 1.1, "CH4(g)": 0.63, "C2H4(g)": 0.39, "CpH(g)": 0.054}, "left_after_its_purge": {"Pt*": 13, "Cl*": 4.8, "CH3*": 2.1, "cyclo[CCCHCHCH]*": 1.1, "H*": 0.11}, "change_in_solids": {"Pt(s)": 1.2}}, {"dose": "SiHCl3", "gases_given_off_less_taken_up": {"C2H4(g)": 0.32, "CH4(g)": 0.28, "H2(g)": 0.23, "SiHCl3(g)": -0.12, "HCl(g)": 0.098, "C2H2(g)": 0.0075}, "left_after_its_purge": {"Pt*": 13, "Cl*": 5.1, "CH3*": 1.2, "cyclo[CCCHCHCH]*": 1.1, "H*": 0.074}, "change_in_solids": {"Pt(s)": -0.22, "Pt2Si(s)": 0.13}}, {"dose": "H2", "gases_given_off_less_taken_up": {"H2(g)": -2.4, "CH4(g)": 1.2, "CpH(g)": 1.1, "HCl(g)": 0.26}, "left_after_its_purge": {"Pt*": 13, "Cl*": 4.8, "H*": 0.058}, "change_in_solids": {"Pt3Si(s)": 0.11, "Pt2Si(s)": -0.11, "Pt(s)": -0.11}}]}, "simulated_window_up_to_400_°C": {"rev-vdW-DF2": "none", "r²SCAN+rVV10": "none", "optB88-vdW": "none", "RPBE": "none", "agreement": "No functional has one.", "rev-vdW-DF2, if every adsorbate crowds every other": "none", "rev-vdW-DF2, if a metal atom can join or leave the film with one halogen, as at a kink": "none", "self-limited growth, without the window's other conditions": {"rev-vdW-DF2": "375 to 400 °C", "r²SCAN+rVV10": "400 °C", "optB88-vdW": "375 to 400 °C", "RPBE": "none"}}}